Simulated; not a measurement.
{"formula": "La2Cu2Ga", "space_group": "Cmmm", "property": "relaxed structure and formation energy", "method": {"name": "r²SCAN", "program": "dft", "known_error": "On alloys and other crystals with few anions or none in our tests, it missed measured formation enthalpies by 0.05 eV per atom and volumes by 1.5% on average. Its competing phases and elements may have used any of our builds. Put on one zero, their energies agreed within 0.13 meV per atom in nine of ten, but about one magnetic run in fifty ended in another state."}, "notes": ["The hull is built from a list of measured and predicted phases of these elements, in the same method. Most of those were relaxed by a learned potential and then loosely by DFT, which in a few left the potential's cell as it was.", "In our tests the cohesive energies of 22 transition metals missed by 0.4 eV per atom on average, and a compound carries its elements' errors in proportion.", "The states at the Fermi level are averaged over about 0.1 eV.", "The formation energy is relative to double hcp La, fcc Cu and α-Ga."], "values": {"formation_energy_eV_per_atom": -0.351, "energy_above_hull_meV_per_atom": 42, "cohesive_energy_eV_per_atom": 4.05, "band_gap_eV": 0.0, "states_at_fermi_level_per_eV_per_atom": 0.67, "unenhanced_sommerfeld_coefficient_mJ_per_K2_per_mol_of_atoms": 1.59, "density_g_per_cm3": 6.97, "volume_Å3_per_atom": 22.61, "magnetic_order": "none", "dimensions_of_bonding": 3, "is_polar": false, "nearest_neighbours_Å": {"Cu–Cu": 2.54, "Cu–Ga": 2.83, "La–Cu": 3.08}, "neighbours": {"La": "6 Cu (4 at 3.08 and 2 at 3.11 Å), 4 Ga at 3.32 Å and 3 La (1 at 3.37 and 2 at 3.75 Å)", "Cu": "2 Cu at 2.54 Å (116° apart), 1 Ga at 2.83 Å and 6 La (4 at 3.08 and 2 at 3.11 Å)", "Ga": "2 Cu at 2.83 Å (180° apart) and 8 La at 3.32 Å"}, "shortest_distances_of_other_pairs_Å": {"Ga–Ga": 3.75}, "lowest_mixture_of_other_formulas": [{"formula": "LaCu2", "space_group": "P6/mmm", "share_of_atoms": 0.6, "formation_energy_eV_per_atom": -0.195, "structure_is_from": "the Materials Project"}, {"formula": "LaGa", "space_group": "Cmcm", "share_of_atoms": 0.4, "formation_energy_eV_per_atom": -0.69, "structure_is_from": "the Materials Project"}], "energy_above_that_mixture_meV_per_atom": 42}, "structure": {"cell": {"a": 4.31, "b": 13.993, "c": 3.749}, "sites": [["La", "4i", 0, 0.1203, 0], ["Cu", "4j", 0, 0.298, 0.5], ["Ga", "2c", 0.5, 0, 0.5]], "relaxed_in": "r²SCAN", "before_relaxation": {"source": "a guess, made by putting other elements into a known structure and scaling its cell", "space_group": "Cmmm", "cell": {"a": 4.352, "b": 14.344, "c": 3.717}, "sites": [["La", "4i", 0, 0.1324, 0], ["Cu", "4j", 0, 0.2941, 0.5], ["Ga", "2c", 0.5, 0, 0.5]]}}, "notes_on_the_results": {"notes": ["DFT reaches this structure both by itself and after a learned potential has taken the relaxation's first steps. No distortion of lower symmetry was looked for, except any that an order of spins or orbitals brings, so the crystal may be unstable against one.", "Another structure of this formula, one from Alexandria in space group Immm, lies 6 meV per atom above the crystal.", "No lower state came from starting with parallel or opposed spins."]}, "run_times": {"relaxation_and_ground_state": ["The learned potential PET-MAD, first guess at the structure, which DFT may not use (5 atoms): 18 s on 4 vCPUs (AMD EPYC).", "r²SCAN single point, 11 runs: from 8 s (5 atoms, 288 k-points, light settings) to 26 s (10 atoms, 144 k-points, spin-polarised, light settings) on 4 vCPUs (Intel Xeon), summing to 2.9 min.", "r²SCAN single point, 2 runs (10 atoms, 144 k-points, spin-polarised, light settings): 10 to 17 s each on 16 vCPUs.", "r²SCAN relaxation, 2 runs (5 atoms, 6 steps): 24 s (120 k-points) and 37 s (336 k-points) on 4 vCPUs (Intel Xeon).", "r²SCAN relaxation (5 atoms, 792 k-points, 5 steps): 10 s on 16 vCPUs (AMD EPYC).", "r²SCAN single point with band energies (5 atoms, 384 k-points, bands at 334 k-points): 16 s on 4 vCPUs (Intel Xeon).", "Together these used 28 vCPU-minutes."]}}